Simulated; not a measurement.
{"formula": "CsMnSb", "space_group": "P4/nmm", "property": "altermagnetism and spin splitting", "method": {"name": "r²SCAN+rVV10", "program": "dft", "known_error": "Its classing of a given order agreed with a second analysis for all 137 antiferromagnets in our tests, so it is as sure as the calculated order and structure."}, "notes": ["In the calculated order, spins are opposed in all of the Mn–Mn pairs at 3.34 Å and in none at 4.73 Å. The real crystal's pattern can be another.", "The values leave out spin–orbit coupling.", "The remaining notes are on the crystal's structure and ground state.", "Without a U, the gap in r²SCAN+rVV10 of a compound with moments on an open d shell can be several times too narrow.", "With spin–orbit coupling a gap in r²SCAN+rVV10 is usually too narrow, so it needn't be nearer the real one than the gap without.", "r²SCAN+rVV10 can choose the wrong magnetic order, or give one to a crystal that really has none."], "values": {"is_altermagnet": false, "largest_spin_moment_within_a_sphere_μB": 4.28}, "measured": ["Measured: ordered moment 4.31 μB (powder, for Mn, 10 K, neutron diffraction)."], "structure": {"origin_choice": 2, "cell": {"a": 4.726, "c": 8.914}, "sites": [["Cs", "2c", 0.25, 0.25, 0.358], ["Mn", "2a", 0.75, 0.25, 0], ["Sb", "2c", 0.25, 0.25, 0.8306]], "relaxed_in": "r²SCAN+rVV10", "starting_structure": "a calculated one from the Materials Project"}, "ground_state": {"method": "r²SCAN+rVV10", "program": "dft", "energy_above_hull_meV_per_atom": 0, "magnetic_order": "antiferromagnetic"}, "notes_on_the_results": {"notes": ["It isn't an altermagnet, since a translation takes one spin's atoms to the other's, which makes the two spins' bands the same at every k-point. None of the orders that were searched is one."]}}